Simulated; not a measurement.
{"formula": "Ni2TeO6", "space_group": "P4_2/mnm", "property": "plasma frequency and Fermi velocity", "method": {"name": "r²SCAN+U (U = 2.4 eV on Ni)", "program": "The DFT code and BoltzTraP2 26.3.1", "known_error": "In our tests on 28 metals, its plasma frequencies missed the measured ones by 13% in the median and were mostly too high, most of all in the magnets Fe and FeSn, at 1.7 and 2.6 times the measured."}, "notes": ["BoltzTraP2 interpolated the bands from 288 irreducible k-points. The sums over the Fermi surface are at 300 K, without spin–orbit coupling. The plasma frequency is Drude's, unscreened. All electrons are taken to have one mean free path λ, which isn't calculated. Correlations that make electrons heavier are left out.", "These figures depend on the U, and this method can leave a real Mott insulator metallic.", "These are the figures of the magnetic order that is given, and can change much with that order.", "The remaining notes are on the crystal's structure and ground state.", "r²SCAN+U can choose the wrong magnetic order, or give one to a crystal that really has none."], "caution": "Some of these results are doubtful; see the notes after them.", "structure": {"cell": {"a": 4.527, "c": 8.891}, "sites": [["Ni", "4e", 0, 0, 0.3334], ["Te", "2a", 0, 0, 0], ["O", "4f", 0.3047, 0.3047, 0], ["O", "8j", 0.3086, 0.3086, 0.3329]], "relaxed_in": "r²SCAN+U (U = 2.4 eV on Ni)", "starting_structure": "a guess, made by putting other elements into another crystal's structure, and relaxing or resizing it with learned potentials"}, "values": {"plasma_frequency_eV": 1.03, "rms_fermi_velocity_1e5_m_per_s": 1.58, "resistivity_times_mean_free_path_1e-16_ohm_m2": 83.9, "lowest_plasma_frequency_eV": 0.95, "highest_plasma_frequency_eV": 1.07, "resistivity_times_mean_free_path_along_best_axis_1e-16_ohm_m2": 75.2, "resistivity_times_mean_free_path_along_worst_axis_1e-16_ohm_m2": 89.0, "spin_polarisation_of_current_percent": 100}, "ground_state": {"method": "r²SCAN+U", "program": "dft", "energy_above_hull_meV_per_atom": 69, "magnetic_order": "ferromagnetic", "kind_of_order_is_decided_in_this_method": false}, "notes_on_the_results": {"notes": ["The plasma frequency is 1.07 eV in the ab plane and 0.95 along c, with a root mean square of 1.03.", "The resistivity times λ is 89.0 × 10⁻¹⁶ Ω m² in the ab plane and 75.2 along c, with a harmonic mean of 83.9.", "The mean plasma frequency is 1.03 eV for the majority spin and 0.00 eV for the minority spin, which add in squares. In these sums the two spins have 0.16 and 0.00 states per eV and atom. With one relaxation time, the current's spin polarisation is 100%, in favour of the majority spin.", "In this method it has few carriers, whose number rests on a slight overlap of the bands, so these figures are only rough.", "The remaining notes are on the crystal's structure and ground state.", "The magnetic order is undecided, since the lowest states are too close to rank with confidence.", "The crystal comes out as a metal with its U, which suits insulators: a U favours moments, and an order of charges or orbitals that would open a gap can be missed."]}, "run_times": {"this_property": ["r²SCAN+U single point with band energies, 5 runs (18 atoms, 486 k-points, spin-polarised): from 32 s (bands at 54 k-points) to 83 s (bands at 288 k-points) on 16 vCPUs (Intel Xeon), summing to 5.0 min.", "BoltzTraP2, band interpolation and Boltzmann transport, 3 runs (18 atoms, 10 bands): from 4 s (54 irreducible k-points) to 5 s (288 irreducible k-points) on 4 vCPUs (AMD EPYC), summing to 13 s.", "Together these used 81 vCPU-minutes."]}}